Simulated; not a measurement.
{"formula": "Sc6AsO12", "space_group": "R-3", "property": "relaxed structure and formation energy", "method": {"name": "r²SCAN", "program": "dft", "known_error": "On oxides and halides in our tests, it missed measured formation enthalpies by 0.07 eV per atom and volumes by 1% on average. Its competing phases and elements may have used one too. Put on one zero, their energies agreed within 0.13 meV per atom in nine of ten, but about one magnetic run in fifty ended in another state."}, "notes": ["A learned potential took the relaxation's first steps, and DFT finished it. No distortion of lower symmetry was looked for, except any that an order of spins or orbitals brings, so the crystal may be unstable against one.", "The hull is built from a list of measured and predicted phases of these elements, in the same method. Most of those were relaxed by a learned potential and then loosely by DFT, which in a few left the potential's cell as it was.", "In our tests the cohesive energies of 22 transition metals missed by 0.4 eV per atom on average, and a compound carries its elements' errors in proportion.", "The states at the Fermi level are averaged over about 0.1 eV.", "A label such as O1 counts that element's sites, in the structure's order.", "Our list of phases has no other structure of this formula, so none was compared.", "Without a U, r²SCAN can turn an insulating oxide or halide with moments into a metal.", "r²SCAN can give a metal moments that are too large, or that the real one lacks, and can choose the wrong order."], "caution": "Some of these results are doubtful; see the notes after them.", "values": {"formation_energy_eV_per_atom": -3.256, "energy_above_hull_meV_per_atom": 63, "cohesive_energy_eV_per_atom": 6.47, "band_gap_eV": 0.0, "states_at_fermi_level_per_eV_per_atom": 0.4, "unenhanced_sommerfeld_coefficient_mJ_per_K2_per_mol_of_atoms": 0.95, "density_g_per_cm3": 4.31, "volume_Å3_per_atom": 10.89, "magnetic_order": "ferromagnetic", "kind_of_order_is_decided_in_this_method": false, "net_moment_μB_per_formula_unit": 1.0, "dimensions_of_bonding": 3, "is_polar": false, "nearest_neighbours_Å": {"As–O": 1.84, "Sc–O": 2.03}, "neighbours": {"Sc": "7 O at 2.03 to 2.41 Å", "As": "6 O at 1.84 Å [AsO₆ octahedron, angles 85 to 95°]", "O1": "4 Sc at 2.03 to 2.18 Å", "O2": "1 As at 1.84 Å and 3 Sc (1 at 2.16, 1 at 2.21 and 1 at 2.41 Å)"}, "shortest_distances_of_other_pairs_Å": {"Sc–Sc": 3.31}, "lowest_mixture_of_other_formulas": [{"formula": "Sc2O3", "space_group": "Ia-3", "share_of_atoms": 0.658, "formation_energy_eV_per_atom": -3.857, "structure_is_from": "the Materials Project"}, {"formula": "ScAsO4", "space_group": "I4_1/amd", "share_of_atoms": 0.316, "formation_energy_eV_per_atom": -2.471, "structure_is_from": "the Materials Project"}, {"formula": "O2", "space_group": "C2/m", "share_of_atoms": 0.026, "formation_energy_eV_per_atom": -0.028, "structure_is_from": "the Materials Project"}], "energy_above_that_mixture_meV_per_atom": 63}, "structure": {"cell": {"a": 9.1, "c": 8.654}, "sites": [["Sc", "18f", 0.0471, 0.2598, 0.6485], ["As", "3a", 0, 0, 0], ["O", "18f", 0.0319, 0.2208, 0.3989], ["O", "18f", 0.0398, 0.1886, 0.8877]], "relaxed_in": "r²SCAN", "before_relaxation": {"source": "a calculated one from the Alexandria database", "space_group": "R-3", "cell": {"a": 9.197, "c": 8.738}, "sites": [["Sc", "18f", 0.0441, 0.2573, 0.6465], ["As", "3a", 0, 0, 0], ["O", "18f", 0.0304, 0.2203, 0.3984], ["O", "18f", 0.0374, 0.1885, 0.8869]]}}, "notes_on_the_results": {"notes": ["The formation energy is relative to hcp Sc (ferromagnetic in r²SCAN, unlike the real metal; the moments lower it by about 40 meV per atom), black As (not its usual form) and O₂ molecules.", "The magnetic order is undecided, since no order with opposed spins was tried.", "Its Fermi level lies about 0.1 eV below a gap of about 4.2 eV, with 1 hole between them for every 19 atoms."]}, "run_times": {"relaxation_and_ground_state": ["The learned potential PET-MAD, first guess at the structure, which DFT may not use (19 atoms): 17 s on 4 vCPUs (AMD EPYC).", "r²SCAN single point, 2 runs (19 atoms): 15 s (162 k-points, light settings) and 16 s (54 k-points, spin-polarised) on 4 vCPUs (AMD EPYC).", "r²SCAN single point, 4 runs (19 atoms): from 9 s (162 k-points, spin-polarised, light settings) to 26 s (540 k-points, spin-polarised) on 16 vCPUs (AMD EPYC), summing to 58 s.", "r²SCAN relaxation, 2 runs (19 atoms, 176 k-points): 11 s (6 steps) and 25 s (spin-polarised, 7 steps) on 16 vCPUs (AMD EPYC).", "r²SCAN single point with band energies, 3 runs (19 atoms, 540 k-points, spin-polarised): from 25 s (bands at 13 k-points) to 47 s (bands at 200 k-points) on 16 vCPUs (AMD EPYC), summing to 99 s.", "Together these used 55 vCPU-minutes."]}}